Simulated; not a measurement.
{"formula": "BaSrTi2O6", "space_group": "I4mm", "property": "Bader charges", "method": {"name": "r²SCAN, with Bader's analysis of the density", "program": "our DFT code", "known_error": "In our tests on over 100 crystals, our DFT code's and VASP's mean charges of an element differed by 0.01 e in the median, and by about 0.3 e at most, in perchlorates, where our DFT code's match a calculation with all the electrons."}, "notes": ["A Bader charge is not an oxidation state: in a salt it's usually smaller, and in an alloy it also counts how the atoms share the space.", "Our own script averages the atoms' charges, and gives any maximum of the density on a bond between two like atoms of a non-metal or metalloid to those atoms.", "The remaining notes are on the crystal's structure and ground state.", "The gap in r²SCAN is typically 20 to 30% too narrow, by our tests."], "structure": {"cell": {"a": 5.574, "c": 8.021}, "sites": [["Ba", "2a", 0, 0, 0], ["Sr", "2a", 0, 0, 0.4944], ["Ti", "4b", 0, 0.5, 0.2428], ["O", "4b", 0, 0.5, 0.0125], ["O", "8c", 0.2489, 0.2489, 0.2593]], "relaxed_in": "r²SCAN", "starting_structure": "an ordered model of a disordered alloy, made by putting other elements into a structure from the Materials Project or the Crystallography Open Database and relaxing it with the learned potential PET-OMat"}, "values": {"mean_charges_e": {"Ba": 1.57, "Sr": 1.64, "Ti": 2.31, "O": -1.31}, "mean_basin_volumes_Å3": {"Ba": 19.9, "Sr": 16.0, "Ti": 6.9, "O": 12.5}}, "ground_state": {"method": "r²SCAN", "program": "our DFT code", "energy_above_hull_meV_per_atom": 10, "magnetic_order": "none"}, "run_times": {"this_property": ["Our DFT code, r²SCAN single point with Bader charges (10 atoms, 7×7×7 k-mesh): 14 s on 4 vCPUs (AMD EPYC)."]}}